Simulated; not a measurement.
{"property": "capture of carriers at a defect's level", "host": "α-Al₂O₃", "formula": "Al2O3", "space_group": "R-3c", "defect": "Y on a site of Al next to Zn on a site of Al", "symbol": "Y_Al–Zn_Al", "level": "(+2/+1)", "series": ["Capture at the levels of Y_Al–Zn_Al in α-Al₂O₃", "Capture at the (+2/+1) level of Y_Al in α-Al₂O₃, alone and with a neighbouring defect", "Capture at the (+2/+1) level of Zn_Al in α-Al₂O₃, alone and with a neighbouring defect"], "method": "Every value is calculated by DFT, and not measured, in our plane-wave PAW DFT code. Each is under its method's name: the screened hybrid HSE06; DD-r²SCAN, which is r²SCAN with a share of 1/ε∞ = 0.322 of unscreened exact exchange; the middle-range hybrid HISS; or plain r²SCAN, whose gap is too narrow. The cell has 190 sites, on r²SCAN's lattice, with one mean-value k-point and smooth cutoffs centred on 510 eV (HSE06 and HISS) and 540 eV (DD-r²SCAN and r²SCAN). Each charge's start came from a search of many sites, shapes and spins in r²SCAN and HSE06, on an earlier build. HSE06 relaxed those starts. To find two states that a downhill path joins, one charge's structure is then given the other charge and relaxed. Each method relaxed both states at those spins, and followed each along the line through the minima, with closed shells kept unpolarised. Lower electronic states were searched for at both minima's structures, and not at the other points. The points take a looser SCF tolerance than the default, which moved a test's energy by under 0.2 meV. Where the carrier leaves its orbital on the defect, the difference of the two curves is extended as a straight line. Levels have Kumagai and Oba's correction (Phys. Rev. B 89, 195205), and count from that method's own band edges. The ions beyond the cell are added, as a second vibration that a point charge displaces, to the relaxation energies, Huang–Rhys factors, light, barriers and cross-sections. Cross-sections follow Alkauskas, Yan and Van de Walle (Phys. Rev. B 90, 075202), on each method's anharmonic curves. All take HSE06's electron–phonon coupling with the bands within 26 meV of the edge, uncorrected for the cell's charge, and a point charge's Sommerfeld factor at HSE06's harmonic mean mass. That analysis is by our own code. There is no spin–orbit coupling, dispersion term, vibrational entropy or narrowing of the gap by vibrations.", "lab_check": {"result": "This kind missed most of the marks that were set before it was compared with measurements. Only its levels passed. The figures are HSE06's, mostly for Si, Ge and GaN, and no gate oxide or silicon nitride was checked.", "levels": "Passed in HSE06 and DD-r²SCAN, and missed in the other two. 55 of 57 were found, and missed by 0.13 eV on average (10% of the gap), and by up to 0.67. DD-r²SCAN's missed by 0.13, HISS's by 0.18 and r²SCAN's by 0.28. Differences within a host missed by 0.14 eV, which is 90% of their mean size, though those over 0.2 eV had the right sign in 93% of pairs. The only three in oxides (Ga₂O₃ and ZnO) were all about 0.4 eV too shallow (34 to 71% of their depth). HSE06's gaps of GaN and AlN are 8% too narrow, and the other hybrids' 5 to 16% too wide. Oxides' gaps may be further off.", "relaxation_energies": "Missed. 20 were too large by 0.17 eV on average (53% of the measured mean), as an offset and not a factor, and the other hybrids' were larger still. In GaN about 0.07 eV of that comes from how the measured ones are defined. Changes within a host were good to 28%, and those over 0.1 eV had the right sign in 96% of pairs. Ten phonon energies were 37% too low, largely as they leave out the ions beyond the cell.", "light": "Missed. All 16 energies were too low, by 0.45 eV on average (17%; DD-r²SCAN's missed by 12% and HISS's by 11%) and by up to 1.3 in ZnO, though changes over 0.2 eV within a host all had the right sign. Ten widths in GaN were within 11% on average, but their order was unreliable.", "cross_sections": "Missed badly. 30 of 44 got a value. The 16 that release under three times their relaxation energy were off by a median factor of 10, and by up to 10⁵. The other 14 were off by a median factor of about 6,000, and by up to 10¹⁰ or more, nearly all too low, as were all 7 at attractive centres.", "barriers": "Missed. The cross-sections' own had a value for only 11, which missed by 0.02 eV on average, or as much as their size. Of the 16 classical barriers on the curves, 8 were under 0.1 eV, and the rest were 0.12 to 2.3 eV. So a high barrier or a small cross-section here doesn't show that the real capture is slow."}, "known_error": "A random sample, of 69 levels of 25 defects, was repeated in HSE06 in a cell about twice as large, at one k-point. In gaps over 2 eV the levels moved by 0.3% of the gap on average, the relaxation energies by 1.5% of their mean and the barriers by 5% of theirs. In narrower gaps those were 1.3%, 7% and 27%, the last mostly in a few cases. Cross-sections typically moved under twofold, but at worst by over 10⁵ (in Ge). By the later, fuller set of those repeats, about one in nine distances between the minima, and one in seven Huang–Rhys factors, moved by 10% or more. Searching 26 crossings in all coordinates changed their barriers by about 20% of their mean, and lowered 5 by over 0.1 eV. In a small cell, VASP's HSE06 repeated 172 sums of the two relaxation energies to 0.3% of their mean in the wider gaps, and to 0.5% in the narrower. In one more it ended in another electronic state, and was 55% higher. A barrier that rests on an extended curve is rough. Searching 61 defects again, with three times the random moves, found a lower state at 7 of their 183 stable charges (4%).", "definitions": "Q is the mass-weighted distance along the straight line from the higher charge's minimum (x = 0) to the lower's (x = 1). A charge's relaxation energy is its energy at the other's structure above its own minimum. Its phonon energy is from the cell's curvature along Q about that minimum, and its Huang–Rhys factor counts the phonons in its relaxation. A barrier on the curves is the least classical energy at which the two states meet, with the carrier at its band's edge. Tunnelling or a crossing off the line can make a real activation energy far lower, and a repulsive centre's field adds to it. Marcus's is (released − λ)²/4λ, for the mean relaxation energy λ, where the two are within twofold. A capture is inverted if it releases more than the final charge's relaxation energy. Light's energies are vertical ones, between the level and that band's edge. They're given where they lie in the gap and both charges keep the carrier on the defect, and don't show that it glows. A width is at half height, for a Gaussian. It takes one vibration along the line for all those in the cell, and so is narrower than they would give wherever soft and stiff ones both take part. A cross-section is for direct capture by many phonons alone, into one final structure, and is the coefficient over √(3kT/m), with the density-of-states mass. It leaves out capture through excited or hydrogen-like states, other vibrations, Auger capture and light, so a real one can be far larger. The carrier is taken to be in its band, though many oxides trap holes by themselves. A host's atom between the sites, with an empty site beside it, has sometimes just swung aside by about 1 Å, with its bonds whole. A small v is a vacancy.", "notes_with_values_in_HSE06_unless_they_name_another_method": ["Some of these results are doubtful; see the notes after them."], "band_gap_eV": {"HSE06": 8.11, "DD-r²SCAN": 10.15, "HISS": 9.45, "r²SCAN": 7.15}, "level_above_valence_band_eV": {"HSE06": 0.12, "DD-r²SCAN": 1.15, "HISS": 0.6, "r²SCAN": -0.39}, "distance_between_the_minima_u½Å": {"HSE06": 2.07, "DD-r²SCAN": 2.22, "HISS": 2.21, "r²SCAN": 1.29}, "longest_move_of_an_atom_Å": {"HSE06": 0.22, "DD-r²SCAN": 0.23, "HISS": 0.22, "r²SCAN": 0.12}, "part_of_each_relaxation_energy_from_ions_beyond_the_cell_eV": 0.39, "states": [{"charge": 2, "net_spin_μB": 3, "structure_in_HSE06": "One Zn lies 0.38 Å from a 6-fold site of Al, with 4 O at 1.87 to 2.05 Å. One Y lies 0.38 Å from a 6-fold site of Al, with 8 O at 2.07 to 3.01 Å. Those two atoms are 3.42 Å apart.", "relaxation_is_a_rough_one_from_an_extended_curve_in": "HISS and r²SCAN", "relaxation_energy_eV": {"HISS": 1.61, "r²SCAN": 0.55}, "phonon_energy_meV": {"DD-r²SCAN": 49, "HISS": 49, "r²SCAN": 27}, "Huang_Rhys_factor": {"DD-r²SCAN": 26.0, "HISS": 28.0, "r²SCAN": 9.3}}, {"charge": 1, "net_spin_μB": 2, "structure_in_HSE06": "One Zn lies 0.40 Å from a 6-fold site of Al, with 4 O at 1.87 to 2.05 Å. One Y lies 0.37 Å from a 6-fold site of Al, with 8 O at 2.07 to 3.03 Å. Those two atoms are 3.44 Å apart.", "relaxation_energy_eV": {"HSE06": 1.56, "DD-r²SCAN": 1.92, "HISS": 1.91, "r²SCAN": 0.74}, "phonon_energy_meV": {"DD-r²SCAN": 55, "HISS": 55, "r²SCAN": 53}, "Huang_Rhys_factor": {"DD-r²SCAN": 31.0, "HISS": 31.0, "r²SCAN": 10.0}}], "electron_capture": {"reaction": "Y_Al–Zn_Al(+2) + e⁻ → Y_Al–Zn_Al(+1)", "centre": "attractive", "energy_released_eV": {"HSE06": 7.99, "DD-r²SCAN": 9.0, "HISS": 8.85, "r²SCAN": 7.54}, "barrier_rests_on_an_extended_curve_in": "DD-r²SCAN, HISS and r²SCAN", "barrier_on_the_curves_eV": {"DD-r²SCAN": "over 2.5", "HISS": "over 2.5", "r²SCAN": "over 2.5"}, "Marcus's_barrier_eV": {"DD-r²SCAN": "over 2.5", "HISS": "over 2.5", "r²SCAN": "over 2.5"}, "emitted_light_eV": {"HSE06": 6.43, "DD-r²SCAN": 7.08, "HISS": 6.93, "r²SCAN": 6.8}, "its_width_at_0_K_eV": {"DD-r²SCAN": 0.8, "HISS": 0.8, "r²SCAN": 0.55}}, "hole_capture": {"reaction": "Y_Al–Zn_Al(+1) + h⁺ → Y_Al–Zn_Al(+2)", "centre": "repulsive", "energy_released_eV": {"HSE06": 0.12, "DD-r²SCAN": 1.15, "HISS": 0.6, "r²SCAN": -0.39}, "barrier_rests_on_an_extended_curve_in": "DD-r²SCAN and r²SCAN", "barrier_on_the_curves_eV": {"DD-r²SCAN": 0.05}, "Marcus's_barrier_eV": {"DD-r²SCAN": 0.04, "HISS": 0.19, "r²SCAN": 0.41}, "absorbed_light_that_frees_the_carrier_eV": {"HSE06": 1.69, "DD-r²SCAN": 3.07, "HISS": 2.51, "r²SCAN": 0.35}}, "agreement_between_methods": {"the_level_lies": {"in the gap's lower half": "HSE06, DD-r²SCAN and HISS", "outside the gap": "r²SCAN"}, "the_lower_barrier_on_the_curves_is": {"the hole's": "DD-r²SCAN, HISS and r²SCAN"}, "the_electron's_capture_is": {"inverted": "DD-r²SCAN, HISS and r²SCAN"}, "the_hole's_capture_is": {"not inverted": "DD-r²SCAN, HISS and r²SCAN"}, "range_of_λ_among_the_hybrids_as_percent_of_its_mean": 4}, "atoms_in_HSE06": {"orbital_that_takes_the_carrier": "By Löwdin's projections at x = 0 and one k-point, which can make like atoms differ, it has 34% on O13 (mostly p), 30% on O10 (mostly p), 7% on O16 (mostly p), 6% on O14 (mostly p) and 6% on O6 (mostly p), and 11% on the half of the atoms that is furthest from the defect.", "bonds_and_near_distances_that_change_most_Å_from_+2_to_+1": ["O13–Al1 2.384 → 1.991", "O13–Al3 1.921 → 1.812", "Al2–O15 1.863 → 1.968", "O11–Al1 1.786 → 1.890", "O3–Y1 2.948 → 3.030", "O12–Y1 3.152 → 3.072"], "columns": "atom | place at x = 0, in Å from the defect's middle | move to x = 1, in Å | moments at x = 0 and 1, in μB | Bader charges likewise", "nearest_atoms": ["Zn1 | 1.13 -0.69 1.08 | 0.01 -0.01 0.02 | 0.04 0.03 | 1.37 1.36", "Y1 | -1.13 0.69 -1.08 | -0.03 -0.07 -0.01 | 0.02 0.02 | 2.23 2.22", "O1 | 2.94 -0.78 1.53 | 0.01 0.00 0.01 | 0.03 0.03 | -1.59 -1.60", "O2 | 0.16 -2.22 1.63 | 0.00 0.00 0.01 | 0.01 0.01 | -1.62 -1.62", "O4 | 0.03 -1.02 -0.61 | 0.03 -0.02 0.01 | 0.20 0.22 | -1.43 -1.41", "O5 | -3.13 0.60 -0.58 | -0.02 0.00 -0.01 | 0.00 0.00 | -1.64 -1.65", "O6 | -0.36 2.62 -0.56 | 0.01 -0.16 -0.02 | 0.12 0.00 | -1.58 -1.65", "O7 | 0.33 0.66 -2.83 | 0.00 -0.02 -0.01 | 0.02 0.02 | -1.66 -1.66", "O8 | -1.97 -0.60 -2.80 | -0.02 -0.01 -0.03 | 0.01 0.00 | -1.67 -1.67", "O9 | -1.92 2.02 -2.81 | 0.00 -0.01 0.00 | 0.00 0.00 | -1.67 -1.67", "O10 | 1.90 0.79 -0.79 | 0.03 -0.03 0.00 | 0.68 0.68 | -1.09 -1.09", "O11 | -2.17 2.03 1.53 | 0.03 0.05 -0.02 | 0.00 0.00 | -1.73 -1.72", "O12 | -2.83 -1.92 -0.62 | 0.01 0.01 -0.01 | 0.00 0.00 | -1.72 -1.72", "Al1 | -1.29 3.43 0.84 | 0.08 0.10 -0.13 | 0.01 0.00 | 2.58 2.59", "O13 | -0.44 4.92 -0.82 | -0.05 -0.10 0.19 | 0.62 0.00 | -1.15 -1.72", "O14 | 2.81 1.95 -2.74 | 0.00 0.00 0.00 | 0.14 0.14 | -1.61 -1.62", "Al2 | 1.28 4.84 -1.52 | -0.12 0.00 0.07 | 0.01 0.00 | 2.59 2.59", "Al3 | -1.23 6.29 0.28 | 0.02 -0.04 -0.05 | 0.01 0.00 | 2.59 2.59", "O15 | 2.65 4.80 -2.79 | -0.03 0.01 0.02 | 0.00 0.00 | -1.73 -1.72", "O16 | 0.42 6.08 -2.77 | 0.01 0.01 -0.02 | 0.13 0.00 | -1.62 -1.72"]}, "host_crystal": {"primitive_cell_Å": ["-4.7596 0.0000 0.0000", "2.3798 -4.1219 0.0000", "-2.3798 1.3740 4.3321"], "supercell_matrix": [[-2, -3, -1], [0, 2, -1], [3, 0, -1]], "nearest_image_Å": 12.7, "means_over_directions_in_r²SCAN": {"optical_permittivity": 3.1, "static_permittivity": 10.1, "mean_longitudinal_optical_phonon_meV": 108}, "masses_of_one_band_and_valley_in_HSE06": {"electron": {"density_of_states": 0.38, "harmonic_mean": 0.38}, "hole": {"density_of_states": 2.1, "harmonic_mean": 0.9}}}, "notes_on_the_results": {"notes_with_values_in_HSE06_unless_they_name_another_method": ["In the search for starts Y_Al–Zn_Al(+2) had another spin within 0.1 eV, so its spin is undecided.", "In r²SCAN the search's lowest Y_Al–Zn_Al(+2) had a net spin of 1 μB, but that method's values here are at HSE06's spin.", "When the lowest Y_Al–Zn_Al(+2) was given an electron, it relaxed to a state 0.28 eV above the lowest Y_Al–Zn_Al(+1).", "In HSE06 the two states didn't keep one localised orbital and their own minima along the line, so there are no curves.", "In DD-r²SCAN the carrier changes its orbital on the defect between the minima. The curves keep to one orbital, so barriers beyond that change are less sure.", "In r²SCAN an atom ended over 0.25 Å from its start, so the values are for another structure than HSE06's.", "In r²SCAN the level lies outside the gap, so one of the two charges would give up its carrier to a band."]}, "run_times": ["HSE06 relaxation and search for lower electronic states in our DFT code, 4 runs (190 atoms): 25 to 55 s each on one H100.", "HSE06 in our DFT code: both charges' relaxations, the points of both curves, and the searches for lower electronic states (190 atoms): 252 s on one H100.", "HSE06 relaxation of the perfect supercell, and band edges in the primitive cell, in our DFT code (190 atoms): 22 s on one H200.", "HSE06 electron–phonon couplings with the band edges in our DFT code (190 atoms): 80 s on one H100.", "DD-r²SCAN in our DFT code: both charges' relaxations, the points of both curves, and the searches for lower electronic states (190 atoms): 330 s on one H100.", "DD-r²SCAN relaxation of the perfect supercell, and band edges in the primitive cell, in our DFT code (190 atoms): 14 s on one H200.", "HISS in our DFT code: both charges' relaxations, the points of both curves, and the searches for lower electronic states (190 atoms): 304 s on one H100.", "HISS relaxation of the perfect supercell, and band edges in the primitive cell, in our DFT code (190 atoms): 28 s on one H200.", "r²SCAN in our DFT code: both charges' relaxations, the points of both curves, and the searches for lower electronic states (190 atoms): 944 s on 32 vCPUs (AMD EPYC 9755).", "r²SCAN relaxation of the perfect supercell, and band edges in the primitive cell, in our DFT code (190 atoms): 12 s on 32 vCPUs (AMD EPYC)."]}